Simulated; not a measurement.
{"formula": "HfGa2", "space_group": "Imma", "property": "relaxed structure and formation energy", "method": {"name": "r²SCAN", "program": "dft", "known_error": "On alloys and other crystals with few anions or none in our tests, it missed measured formation enthalpies by 0.05 eV per atom and volumes by 1.5% on average. Its competing phases and elements may have used any of our builds. Put on one zero, their energies agreed within 0.13 meV per atom in nine of ten, but about one magnetic run in fifty ended in another state."}, "notes": ["A learned potential took the relaxation's first steps, and DFT finished it. No distortion of lower symmetry was looked for, except any that an order of spins or orbitals brings, so the crystal may be unstable against one.", "The values with spin–orbit coupling rest on a further run, with no atom moved. All the others leave it out.", "The hull is built from a list of measured and predicted phases of these elements, in the same method. Most of those were relaxed by a learned potential and then loosely by DFT, which in a few left the potential's cell as it was.", "In our tests the cohesive energies of 22 transition metals missed by 0.4 eV per atom on average, and a compound carries its elements' errors in proportion.", "The states at the Fermi level are averaged over about 0.1 eV.", "The formation energy is relative to hcp Hf and α-Ga."], "structure": {"cell": {"a": 3.973, "b": 6.499, "c": 7.908}, "sites": [["Hf", "4e", 0, 0.25, 0.0736], ["Ga", "8h", 0, 0.05, 0.6529]], "relaxed_in": "r²SCAN", "before_relaxation": {"source": "a calculated one from the Alexandria database", "space_group": "Imma", "cell": {"a": 4.008, "b": 6.524, "c": 7.997}, "sites": [["Hf", "4e", 0, 0.25, 0.0734], ["Ga", "8h", 0, 0.0492, 0.6528]]}}, "values": {"formation_energy_eV_per_atom": -0.495, "energy_above_hull_meV_per_atom": 6, "cohesive_energy_eV_per_atom": 4.51, "band_gap_eV": 0.0, "states_at_fermi_level_per_eV_per_atom": 0.18, "unenhanced_sommerfeld_coefficient_mJ_per_K2_per_mol_of_atoms": 0.42, "density_g_per_cm3": 10.34, "volume_Å3_per_atom": 17.01, "magnetic_order": "none", "formation_energy_with_spin_orbit_eV_per_atom": -0.495, "band_gap_with_spin_orbit_eV": 0.0, "states_at_fermi_level_with_spin_orbit_per_eV_per_atom": 0.17, "dimensions_of_bonding": 3, "is_polar": false, "nearest_neighbours_Å": {"Ga–Ga": 2.5, "Hf–Ga": 2.85}, "neighbours": {"Hf": "10 Ga (4 at 2.85, 2 at 2.91 and 4 at 2.97 Å) and 4 Hf (2 at 3.42 and 2 at 3.45 Å)", "Ga": "4 Ga (1 at 2.50, 2 at 2.51 and 1 at 2.60 Å) and 5 Hf (2 at 2.85, 1 at 2.91 and 2 at 2.97 Å)"}, "lowest_mixture_of_other_formulas": [{"formula": "Hf2Ga3", "space_group": "Fdd2", "share_of_atoms": 0.556, "formation_energy_eV_per_atom": -0.561, "structure_is_from": "the Materials Project"}, {"formula": "HfGa3", "space_group": "I4/mmm", "share_of_atoms": 0.444, "formation_energy_eV_per_atom": -0.412, "structure_is_from": "the Materials Project"}], "energy_above_that_mixture_meV_per_atom": 0}, "measured": ["Measured on HfGa2 (I41/amd): volume 17.36 Å³/atom (diffraction)."], "notes_on_the_results": {"notes": ["The crystal lies 6 meV per atom above another structure of this formula, a measured one (COD 1522868) in space group I4_1/amd. That structure has a formation energy of −0.501 eV per atom and 17.2 Å³ per atom, and is listed with 12 atoms in its primitive cell. On its own mesh of k-points, that structure's gap is zero in r²SCAN.", "No lower state came from starting with parallel spins.", "Its electrons could fill whole bands, but these overlap the next by at least 0.85 eV."]}, "run_times": {"relaxation_and_ground_state": ["The learned potential PET-MAD, first guess at the structure, which DFT may not use (6 atoms): 11 s on 4 vCPUs (AMD EPYC).", "r²SCAN single point, 5 runs (6 atoms): from 13 s (96 k-points, spin-polarised) to 32 s (1,215 k-points) on 4 vCPUs (Intel Xeon), summing to 97 s.", "r²SCAN relaxation (6 atoms, 360 k-points, 5 steps): 22 s on 4 vCPUs (Intel Xeon).", "r²SCAN single point with band energies, 2 runs (6 atoms, 500 k-points): 6 s (bands at 356 k-points) and 18 s (bands at 1,127 k-points) on 16 vCPUs.", "r²SCAN single point with band energies, 2 runs (6 atoms, 500 k-points): 14 s (bands at 15 k-points) and 20 s (bands at 17 k-points) on 4 vCPUs (Intel Xeon).", "r²SCAN single point with density of states (6 atoms, 256 k-points, 2,048-point k-mesh for the density of states): 24 s on 4 vCPUs (Intel Xeon).", "r²SCAN+SOC single point with density of states (6 atoms, 256 k-points, 2,048-point k-mesh for the density of states): 16 s on 16 vCPUs (AMD EPYC).", "Together these used 23 vCPU-minutes."]}}